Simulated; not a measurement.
{"series": "dissociative adsorption, as the site changes (reaction: BCl₃(g) → BCl₂* + Cl*; crystal: Ge; face: (001)-2×1; cover of the other sites: H; site's atoms: Ge and Sn)", "what_changes": "the site", "about": "These values are gathered from the members' own records, and the series may have further members that aren't given here. A pair of members is compared in the methods that have both. The methods disagree on it if two put it in opposite orders, each by more than any stated margin, and it's otherwise too close to tell if one is within that margin. Signs are counted likewise. A percentage is null where the mean size is within the margin. Agreement between methods doesn't show that they're right.", "quantities": [{"quantity": "the largest rise on the whole way from the reactants to the products, any desorption included, in eV", "methods_and_checks": ["Plane-wave PAW DFT on slabs in the DFT code, with no zero-point terms. A learned potential proposed the structures, r²SCAN+rVV10 converged them, and any other method is a single point on those. This sort of step missed our check against measurements. Against 3 measured activation energies of hydrides' and HCl's sticking on Si(001) and Ge(001), with zero-point terms added and the lowest of our mechanisms for each, r²SCAN+rVV10 was off by 0.33 eV on average (98% of their mean size), and too low in each. On the same structures the error was 0.26 eV (77%) in HSE06-D3(BJ), 0.21 eV (62%) in rev-vdW-DF2, 0.19 eV (57%) in RPBE. An apparent activation energy of sticking is only a rough measure of the saddle's energy from the gas. RPBE has no dispersion term, so can put a state that dispersion binds, as it does a large adsorbed molecule, far too high. The methods' agreement is therefore also counted without it. A value “on a cluster” is a hybrid's on the slab, corrected to the named method on a cluster that is cut from it, and so isn't independent of that hybrid's."], "members": [{"member": "at neighbouring atoms of two dimers in one row (bare Ge and bare Sn)", "note": "No saddle was found.", "r²SCAN+rVV10": 0.0}, {"member": "at the two atoms of one dimer (bare Ge and bare Sn)", "note": "No saddle was found.", "r²SCAN+rVV10": 0.0}]}, {"quantity": "the reaction energy, in eV", "methods_and_checks": ["Plane-wave PAW DFT on slabs in the DFT code, with no zero-point terms. A learned potential proposed the structures, r²SCAN+rVV10 converged them, and any other method is a single point on those. This sort of step missed our check against measurements. Against 3 measured activation energies of hydrides' and HCl's sticking on Si(001) and Ge(001), with zero-point terms added and the lowest of our mechanisms for each, r²SCAN+rVV10 was off by 0.33 eV on average (98% of their mean size), and too low in each. On the same structures the error was 0.26 eV (77%) in HSE06-D3(BJ), 0.21 eV (62%) in rev-vdW-DF2, 0.19 eV (57%) in RPBE. An apparent activation energy of sticking is only a rough measure of the saddle's energy from the gas. RPBE has no dispersion term, so can put a state that dispersion binds, as it does a large adsorbed molecule, far too high. The methods' agreement is therefore also counted without it. A value “on a cluster” is a hybrid's on the slab, corrected to the named method on a cluster that is cut from it, and so isn't independent of that hybrid's."], "members": [{"member": "at neighbouring atoms of two dimers in one row (bare Ge and bare Sn)", "r²SCAN+rVV10": -1.64, "HSE06-D3(BJ)": -1.77, "rev-vdW-DF2": -1.21, "RPBE": -0.65, "ωB97M-V on a cluster": -1.8}, {"member": "at the two atoms of one dimer (bare Ge and bare Sn)", "r²SCAN+rVV10": -1.48, "HSE06-D3(BJ)": -1.57, "rev-vdW-DF2": -1.08, "RPBE": -0.54, "ωB97M-V on a cluster": -1.6}], "agreement": {"margin": 0.03, "all methods but RPBE and ωB97M-V on a cluster": {"on_each_member's_sign": {"agree": 2, "disagree": 0}, "on_each_pair's_order": {"agree": 1, "disagree": 0}}, "all methods": {"on_each_member's_sign": {"agree": 2, "disagree": 0}, "on_each_pair's_order": {"agree": 1, "disagree": 0}}, "HSE06-D3(BJ) against r²SCAN+rVV10": {"on_each_member's_sign": {"agree": 2, "disagree": 0}, "on_each_pair's_order": {"agree": 1, "disagree": 0}, "mean_difference": -0.11, "mean_absolute_difference_as_percent_of_the_mean_size": 7.1, "mean_absolute_difference_in_changes_between_members_as_percent_of_their_mean_size": 25.0}, "rev-vdW-DF2 against r²SCAN+rVV10": {"on_each_member's_sign": {"agree": 2, "disagree": 0}, "on_each_pair's_order": {"agree": 1, "disagree": 0}, "mean_difference": 0.415, "mean_absolute_difference_as_percent_of_the_mean_size": 26.6, "mean_absolute_difference_in_changes_between_members_as_percent_of_their_mean_size": 18.8}, "RPBE against r²SCAN+rVV10": {"on_each_member's_sign": {"agree": 2, "disagree": 0}, "on_each_pair's_order": {"agree": 1, "disagree": 0}, "mean_difference": 0.965, "mean_absolute_difference_as_percent_of_the_mean_size": 61.9, "mean_absolute_difference_in_changes_between_members_as_percent_of_their_mean_size": 31.2}, "ωB97M-V on a cluster against r²SCAN+rVV10": {"on_each_member's_sign": {"agree": 2, "disagree": 0}, "on_each_pair's_order": {"agree": 1, "disagree": 0}, "mean_difference": -0.14, "mean_absolute_difference_as_percent_of_the_mean_size": 9.0, "mean_absolute_difference_in_changes_between_members_as_percent_of_their_mean_size": 25.0}}}]}